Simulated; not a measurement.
{"formula": "ScZrGa", "space_group": "Fmmm", "property": "relaxed structure and formation energy", "method": {"name": "r²SCAN", "program": "dft", "known_error": "On alloys and other crystals with few anions or none in our tests, it missed measured formation enthalpies by 0.05 eV per atom and volumes by 1.5% on average. Its competing phases and elements may have used any of our builds. Put on one zero, their energies agreed within 0.13 meV per atom in nine of ten, but about one magnetic run in fifty ended in another state."}, "notes": ["A learned potential took the relaxation's first steps, and DFT finished it. No distortion of lower symmetry was looked for, except any that an order of spins or orbitals brings, so the crystal may be unstable against one.", "The hull is built from a list of measured and predicted phases of these elements, in the same method. Most of those were relaxed by a learned potential and then loosely by DFT, which in a few left the potential's cell as it was.", "In our tests the cohesive energies of 22 transition metals missed by 0.4 eV per atom on average, and a compound carries its elements' errors in proportion.", "The states at the Fermi level are averaged over about 0.1 eV.", "The formation energy is relative to hcp Sc (ferromagnetic in r²SCAN, unlike the real metal; the moments lower that metal by about 40 meV per Sc atom), ω-Zr (lower in r²SCAN than its usual form) and α-Ga.", "Our list of phases has no other structure of this formula, so none was compared."], "values": {"formation_energy_eV_per_atom": -0.463, "energy_above_hull_meV_per_atom": 74, "cohesive_energy_eV_per_atom": 4.65, "band_gap_eV": 0.0, "states_at_fermi_level_per_eV_per_atom": 0.89, "unenhanced_sommerfeld_coefficient_mJ_per_K2_per_mol_of_atoms": 2.09, "density_g_per_cm3": 5.5, "volume_Å3_per_atom": 20.73, "magnetic_order": "none", "dimensions_of_bonding": 3, "is_polar": false, "nearest_neighbours_Å": {"Ga–Ga": 2.79, "Sc–Ga": 2.84, "Zr–Ga": 2.92}, "neighbours": {"Sc": "4 Ga at 2.84 Å, 3 Sc (1 at 3.02 and 2 at 3.35 Å) and 8 Zr (2 at 3.43, 4 at 3.51 and 2 at 3.68 Å)", "Zr": "4 Ga at 2.92 Å, 3 Zr (1 at 3.00 and 2 at 3.21 Å) and 8 Sc (2 at 3.43, 4 at 3.51 and 2 at 3.68 Å)", "Ga": "2 Ga at 2.79 Å, 4 Sc at 2.84 Å and 4 Zr at 2.92 Å"}, "lowest_mixture_of_other_formulas": [{"formula": "Sc2Ga", "space_group": "P6_3/mmc", "share_of_atoms": 0.5, "formation_energy_eV_per_atom": -0.543, "structure_is_by_analogy": true}, {"formula": "Zr2Ga", "space_group": "I4/mcm", "share_of_atoms": 0.5, "formation_energy_eV_per_atom": -0.53, "structure_is_from": "the Materials Project"}], "energy_above_that_mixture_meV_per_atom": 74}, "structure": {"cell": {"a": 5.575, "b": 9.159, "c": 9.743}, "sites": [["Sc", "8i", 0, 0, 0.1551], ["Zr", "8h", 0, 0.3364, 0], ["Ga", "8f", 0.25, 0.25, 0.25]], "relaxed_in": "r²SCAN", "before_relaxation": {"source": "a calculated one from the Alexandria database", "space_group": "Fmmm", "cell": {"a": 5.641, "b": 9.143, "c": 9.738}, "sites": [["Sc", "8i", 0, 0, 0.1561], ["Zr", "8h", 0, 0.3355, 0], ["Ga", "8f", 0.25, 0.25, 0.25]]}}, "notes_on_the_results": {"notes": ["No lower state came from starting with parallel or opposed spins. The first, coarse run had moments, which died in the relaxation."]}, "run_times": {"relaxation_and_ground_state": ["The learned potential PET-MAD, first guess at the structure, which DFT may not use (6 atoms): 11 s on 4 vCPUs (AMD EPYC).", "r²SCAN single point, 9 runs (6 atoms): from 7 s (360 k-points, light settings) to 29 s (360 k-points, spin-polarised, light settings) on 4 vCPUs, summing to 2.8 min.", "r²SCAN single point, 7 runs (12 atoms, 180 k-points, spin-polarised, light settings): 10 to 19 s each on 16 vCPUs, summing to 97 s.", "r²SCAN relaxation, 3 runs (6 atoms): from 7 s (9×9×9 k-mesh, 5 steps) to 16 s (7×7×7 k-mesh, spin-polarised, 7 steps) on 16 vCPUs, summing to 33 s.", "r²SCAN single point with band energies (6 atoms, 360 k-points, bands at 280 k-points): 7 s on 16 vCPUs (Intel Xeon).", "Together these used 48 vCPU-minutes."]}}